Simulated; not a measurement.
{"formula": "Hf6Ru5Ir", "space_group": "Immm", "property": "orbital make-up of the electronic states", "method": {"name": "r²SCAN, with Löwdin's projections of the states", "program": "our DFT code", "known_error": "In our tests on 61 crystals, our DFT code and VASP agreed within 0.05 eV on a centre and 1 point on a share nine times in ten, but another choice of orbitals often changes a share by 10 to 60% of itself, and typically moves a centre by 0.1 eV, or by 0.3 for an early metal's d and 0.7 for a metal's p."}, "notes": ["Our DFT code projects the states on free atoms' orbitals, made orthogonal by Löwdin's method, and our own script averages over energy, so counts and shares are approximate.", "A shell's centre is the mean energy of the middle 80% of its filled states, over all its element's atoms, and its marks are the means around their 10% and 90% points. Its count includes its share of the bonds, so a formally empty shell has one too.", "Energies are from the Fermi level, and states are counted down to −12 eV, or −17 for Hf 5d. A shell may have gaps between its marks, so its centre is a mean and needn't be a level. Weight in a distant band can pull a mark far out, and the centre too.", "Densities of states are of both spins, and are converged to about 5%, except beside narrow peaks and in dips. Those at the Fermi level are averaged over about 0.1 eV, so beside a steep edge they take in its tail.", "The rest of the states lies in shells that aren't named, such as most elements' outer s, or in no orbital, as between the atoms. Most metals' empty p shells aren't projected on, so their neighbours' counts and shares take in part of that weight.", "These states are calculated without spin–orbit coupling, which would split Hf 5d and Ir 5d."], "structure": {"cell": {"a": 4.565, "b": 6.492, "c": 13.695}, "sites": [["Hf", "4g", 0, 0.2475, 0], ["Hf", "8l", 0, 0.2512, 0.3326], ["Ru", "2b", 0, 0.5, 0.5], ["Ru", "4i", 0, 0, 0.1668], ["Ru", "4j", 0.5, 0, 0.3339], ["Ir", "2c", 0.5, 0.5, 0]], "relaxed_in": "r²SCAN", "starting_structure": "a calculated one from the Alexandria database"}, "values": {"filled_shells": {"Hf 5d": {"electrons_per_atom": 2.9, "centre_eV": -3.45, "lower_mark_eV": -5.3, "upper_mark_eV": -1.4}, "Ru 4d": {"electrons_per_atom": 7.4, "centre_eV": -3.16, "lower_mark_eV": -4.8, "upper_mark_eV": -1.9}, "Ir 5d": {"electrons_per_atom": 7.9, "centre_eV": -4.02, "lower_mark_eV": -5.3, "upper_mark_eV": -2.3}}, "states_at_the_fermi_level_per_eV_per_atom": 0.36, "mean_states_per_eV_per_atom_in_ranges_from_the_fermi_level": {"−1.5 to 0 eV": 0.24, "−0.3 to 0 eV": 0.27, "0 to 0.3 eV": 0.49, "0 to 1.5 eV": 0.99}, "shares_at_the_fermi_level_percent": {"Ru 4d": 43, "Hf 5d": 37, "Ir 5d": 11, "the rest": 10}, "states_at_the_fermi_level_per_eV_per_atom_of_its_element": {"Hf 5d": 0.27, "Ru 4d": 0.37, "Ir 5d": 0.46}}, "ground_state": {"method": "r²SCAN", "program": "our DFT code", "energy_above_hull_meV_per_atom": 16, "magnetic_order": "none"}, "notes_on_the_results": {"notes": ["Within 1.5 eV of the Fermi level the density of states, per eV and atom and averaged over about 0.1 eV, is highest (1.45) at the upper end of that range. Within 1.5 eV of the Fermi level it is lowest (0.13) at −0.35 eV."]}, "run_times": {"this_property": ["Our DFT code, r²SCAN single point with density of states (12 atoms, 8×8×8 k-mesh, 15×15×15 k-mesh for the density of states): 2.5 min on 16 vCPUs (Intel Xeon)."]}}